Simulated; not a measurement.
{"material": "amorphous Si₄₂N₃₁H₂₇ at 2.491 g/cm³", "family": "covalent amorphous films", "design": {"base": "Si", "second": "N", "second_percent": 31, "third": "H", "third_percent": 27, "fourth": null, "fourth_percent": 0, "packing": 98}, "nominal_atomic_percent": {"H": 27.0, "N": 31.0, "Si": 42.0}, "method": "One cell of this glass, which learned potentials quenched from the melt and DFT then relaxed. One cell's values scatter about the glass's. Springs hindered gas molecules from forming while it was hot, and where there is Si they also hinder any O from bonding to C or H. The density is an input. So fast a quench leaves far more dangling bonds than a real film has, and the composition may really crystallise or unmix. VASP then calculated the cells in r²SCAN+rVV10 at one k-point, without spin. A cell counts as relaxed if no force is over 0.15 eV/Å. A learned potential proposes how the ions follow a strain or a field, and directions in which it slides are pinned. That can leave one cell's modulus a fifth too high. The moduli are Voigt's averages, an upper bound. Neighbours are counted within 0.4 Å of the sum of their covalent radii but not across four-membered rings, and their means are over the atoms other than hydrogen. The mean bond length averages each kind of bond's median, and leaves out bonds to hydrogen. The formation energy is from the elements' crystals and molecules, whose runs had their own cutoff and k-meshes, with no correction. The electrons' responses are plain r²SCAN's. The spectrum is of independent electrons on a finer mesh, with the empty bands raised by HSE06's shift. The index is at 633 nm, from ε∞ in a finite field, with that spectrum's dispersion. A defect's absorption can pull a cell's index below √ε∞.", "check_against_measurements": {"summary": "Against measurements on deposited films, at their measured densities, this method's mean error, and its root-mean-square error in a change, were: Young's modulus 15% high and 31% (9 cases, and 4 with no value); index 31% high and 76% (10 cases, and 7 with no value); dielectric constant κ 4% low and 23% (13 cases, and 1 with no value). Over amorphous materials of all sorts, they were 1% high and 2% for 50 bond lengths, and 1% high and 13% for 53 coordination numbers. The index did no better than predicting no change. No formation energy or thermal conductivity was compared.", "properties": {"Young's modulus": {"bar": "missed, with an error in a change of 31%, against a bar of 22% and 143% for predicting no change", "least_change_taken_as_resolved": "37%"}, "dielectric constant κ": {"bar": "missed, with an error in a change of 23%, against a bar of 15% and 40% for predicting no change", "least_change_taken_as_resolved": "27%"}, "mean bond length": {"bar": "missed, with an error in a change of 2.7% among films, against a bar of 2% and 22% for predicting no change", "least_change_taken_as_resolved": "4%"}, "mean coordination number": {"bar": "missed, with an error in a change of 13% (15% among films), against a bar of 10% and 69% for predicting no change", "least_change_taken_as_resolved": "17%"}}, "failed": {"refractive index": "an error in a change of 76%, against a bar of 3.5% and 18% for predicting no change"}}, "atoms_in_the_cell": {"H": 34, "N": 38, "Si": 52}, "density_g_per_cm3": 2.491, "youngs_modulus_gpa": 137.746, "mean_coordination": 3.556, "mean_bond_length_angstrom": 1.868, "formation_energy_ev_per_atom": -0.485, "pressure_gpa": 3.523, "static_dielectric_constant": 10.042, "refractive_index": 2.546, "bulk_modulus_gpa": 98.739, "shear_modulus_gpa": 54.338, "electronic_dielectric_constant": 6.139, "hse06_gap_between_levels_at_gamma_ev": 0.915, "failures": [], "structure_from_the_learned_potential": {"cubic_cell_side_angstrom": 11.055, "positions_angstrom": {"H": [[3.557, 2.036, 2.804], [8.298, 0.551, 3.896], [10.192, 0.502, 5.236], [10.204, 5.409, 4.728], [1.106, 4.294, 10.19], [8.299, 3.135, 1.065], [10.319, 3.501, 5.577], [1.207, 0.114, 6.898], [1.549, 9.524, 5.741], [2.216, 1.158, 8.637], [9.526, 8.076, 5.853], [0.069, 5.72, 0.382], [5.878, 5.092, 5.046], [6.757, 2.497, 10.728], [5.978, 2.615, 4.662], [8.774, 7.236, 4.113], [3.552, 0.259, 0.978], [1.225, 7.611, 7.43], [5.073, 3.588, 6.504], [3.491, 8.287, 9.569], [4.742, 10.538, 2.366], [3.948, 1.282, 7.042], [4.091, 5.589, 5.619], [10.341, 0.536, 0.707], [7.865, 0.074, 2.021], [6.27, 1.901, 8.136], [6.749, 4.23, 9.223], [3.639, 2.314, 8.526], [10.699, 10.121, 6.84], [8.792, 2.226, 5.332], [4.047, 8.654, 2.507], [7.898, 6.267, 5.287], [6.747, 2.436, 6.335], [3.62, 7.212, 7.382]], "N": [[4.78, 4.464, 2.115], [3.687, 8.095, 4.996], [3.933, 0.145, 4.693], [8.607, 0.674, 7.571], [9.022, 7.128, 0.526], [2.298, 6.077, 9.143], [9.155, 4.654, 10.134], [0.52, 5.214, 6.968], [6.269, 9.381, 4.131], [0.975, 7.145, 4.773], [6.483, 10.548, 8.846], [6.936, 8.717, 1.399], [9.204, 1.904, 9.907], [7.9, 6.293, 8.173], [5.138, 6.283, 8.948], [10.78, 3.059, 0.896], [7.504, 4.709, 3.041], [6.482, 5.914, 0.534], [2.869, 6.42, 2.958], [8.473, 9.694, 5.681], [6.045, 8.143, 6.832], [0.019, 10.976, 9.333], [3.717, 9.752, 7.258], [8.509, 10.268, 10.702], [6.851, 8.1, 9.833], [6.084, 10.992, 6.278], [8.811, 8.982, 8.242], [11.027, 2.28, 7.749], [4.295, 4.203, 9.922], [2.339, 2.216, 10.839], [3.787, 6.321, 0.387], [9.876, 7.319, 6.44], [2.037, 4.233, 1.673], [10.53, 6.783, 9.09], [8.633, 3.537, 7.632], [8.495, 7.604, 3.214], [5.738, 6.868, 3.144], [5.875, 0.048, 0.383]], "Si": [[9.414, 3.209, 10.963], [0.884, 0.866, 8.126], [3.75, 5.239, 8.574], [7.327, 10.33, 0.926], [3.33, 5.342, 1.731], [2.7, 1.202, 4.081], [4.353, 0.057, 6.367], [3.821, 4.365, 6.399], [8.059, 4.689, 8.772], [9.292, 10.662, 4.446], [4.134, 7.5, 3.433], [1.306, 3.477, 0.318], [9.779, 0.345, 10.438], [3.314, 9.77, 8.959], [9.841, 7.634, 2.016], [4.862, 2.737, 2.139], [5.33, 10.8, 3.672], [5.109, 5.618, 10.566], [6.858, 0.65, 7.655], [6.887, 8.184, 3.031], [2.206, 3.183, 5.202], [9.283, 10.184, 7.12], [2.184, 0.673, 0.59], [1.33, 10.142, 10.196], [1.064, 6.451, 3.198], [1.022, 8.34, 0.579], [3.799, 2.567, 9.961], [9.999, 6.112, 10.599], [7.709, 9.503, 9.408], [9.284, 7.338, 8.014], [7.31, 5.02, 4.788], [0.355, 3.507, 6.565], [6.438, 1.815, 3.503], [1.987, 8.538, 4.746], [6.181, 5.469, 2.212], [7.961, 3.216, 6.054], [0.909, 6.384, 8.197], [5.163, 10.814, 9.891], [5.576, 1.766, 0.178], [2.631, 7.135, 10.495], [4.286, 8.228, 6.587], [8.22, 3.145, 2.759], [10.522, 9.728, 2.756], [9.369, 2.107, 8.202], [7.33, 7.426, 0.285], [10.601, 2.619, 2.614], [1.174, 4.15, 3.256], [0.972, 0.58, 2.605], [6.772, 9.455, 5.79], [1.782, 9.376, 2.579], [6.433, 7.221, 8.346], [10.94, 6.243, 5.701]]}}, "structure_relaxed_by_dft": {"cubic_cell_side_angstrom": 11.055, "positions_angstrom": {"H": [[3.535, 2.107, 2.736], [8.253, 0.462, 3.896], [10.157, 0.525, 5.208], [10.217, 5.412, 4.665], [1.218, 4.28, 10.19], [8.274, 3.083, 1.067], [10.259, 3.487, 5.515], [1.323, 0.136, 7.07], [1.549, 9.584, 5.729], [2.097, 1.808, 8.545], [9.469, 8.044, 5.838], [0.074, 5.662, 0.345], [5.84, 5.032, 5.0], [6.753, 2.453, 10.936], [6.223, 2.486, 4.756], [8.854, 7.211, 4.047], [3.622, 0.264, 1.076], [1.205, 7.575, 7.395], [5.035, 3.602, 6.492], [3.552, 8.135, 9.897], [4.863, 10.449, 2.273], [3.958, 1.432, 6.882], [4.013, 5.627, 5.643], [10.21, 0.63, 0.81], [7.791, 0.13, 1.992], [6.248, 1.865, 8.177], [6.691, 4.217, 9.263], [3.729, 2.26, 8.515], [10.744, 10.228, 6.888], [8.631, 2.188, 5.387], [4.052, 8.591, 2.525], [7.85, 6.287, 5.246], [6.576, 2.62, 6.413], [3.57, 7.363, 7.506]], "N": [[4.832, 4.404, 2.121], [3.692, 8.11, 5.021], [3.987, 0.205, 4.567], [8.576, 0.658, 7.588], [9.002, 7.12, 0.485], [2.282, 6.042, 9.134], [9.113, 4.657, 10.144], [0.481, 5.174, 6.945], [6.295, 9.357, 4.138], [1.011, 7.129, 4.82], [6.532, 10.451, 8.794], [6.942, 8.711, 1.404], [9.18, 1.919, 9.908], [7.862, 6.309, 8.208], [5.118, 6.267, 8.963], [10.807, 3.089, 0.856], [7.541, 4.679, 3.022], [6.462, 5.913, 0.535], [2.948, 6.313, 3.051], [8.482, 9.674, 5.723], [6.011, 8.172, 6.864], [0.091, 0.048, 9.43], [3.705, 9.895, 7.148], [8.539, 10.268, 10.706], [6.83, 8.128, 9.847], [6.101, 11.028, 6.237], [8.895, 8.961, 8.264], [10.912, 2.262, 7.673], [4.292, 4.179, 9.907], [2.395, 2.155, 10.878], [3.741, 6.227, 0.436], [9.832, 7.279, 6.409], [2.062, 4.161, 1.721], [10.523, 6.727, 9.058], [8.555, 3.548, 7.644], [8.529, 7.588, 3.167], [5.781, 6.836, 3.164], [5.866, 11.034, 0.252]], "Si": [[9.448, 3.222, 10.939], [0.933, 1.013, 8.204], [3.728, 5.22, 8.585], [7.32, 10.321, 0.901], [3.355, 5.266, 1.782], [2.678, 1.202, 4.019], [4.368, 0.165, 6.263], [3.775, 4.376, 6.404], [7.995, 4.696, 8.799], [9.296, 10.61, 4.457], [4.164, 7.453, 3.478], [1.374, 3.44, 0.321], [9.796, 0.383, 10.487], [3.262, 10.393, 8.791], [9.874, 7.722, 1.925], [4.915, 2.688, 2.196], [5.379, 10.756, 3.602], [5.07, 5.59, 10.59], [6.832, 0.613, 7.672], [6.923, 8.157, 3.033], [2.175, 3.167, 5.19], [9.314, 10.194, 7.143], [2.258, 0.59, 0.603], [1.39, 10.08, 10.147], [1.143, 6.584, 3.171], [0.933, 8.281, 0.556], [3.853, 2.52, 9.955], [10.005, 6.105, 10.582], [7.782, 9.48, 9.402], [9.284, 7.306, 7.997], [7.284, 5.03, 4.748], [0.287, 3.482, 6.522], [6.515, 1.746, 3.503], [1.981, 8.542, 4.779], [6.203, 5.445, 2.206], [7.867, 3.246, 6.079], [0.917, 6.346, 8.174], [5.194, 10.375, 9.853], [5.519, 1.683, 0.196], [2.663, 7.136, 10.504], [4.24, 8.317, 6.636], [8.269, 3.117, 2.728], [10.512, 9.766, 2.726], [9.3, 2.105, 8.195], [7.316, 7.416, 0.287], [10.646, 2.644, 2.582], [1.134, 4.24, 3.261], [0.936, 0.552, 2.545], [6.77, 9.455, 5.81], [1.759, 9.287, 2.583], [6.382, 7.237, 8.367], [10.931, 6.23, 5.676]]}}, "run_times": ["melt and quenches on learned NEPs in LAMMPS, and an anneal on PET-MAD-S 1.6, 6 runs (121 to 124 atoms): 4,716 to 7,379 s each on 4 vCPUs (AMD EPYC, Intel Xeon).", "r²SCAN+rVV10 relaxation in VASP, 6 runs (121 to 124 atoms): 404 to 2,186 s each on 16 vCPUs (AMD EPYC, Intel Xeon).", "r²SCAN response to a field in VASP, 4 runs (121 to 124 atoms): 676 to 1,806 s each on 16 vCPUs (AMD EPYC, Intel Xeon).", "r²SCAN+rVV10 force constants in VASP, 4 runs (121 to 124 atoms): 605 to 809 s each on 16 vCPUs (AMD EPYC, Intel Xeon).", "r²SCAN+rVV10 elastic constants in VASP, 6 runs (121 to 124 atoms): 764 to 1,404 s each on 16 vCPUs (AMD EPYC, Intel Xeon).", "HSE06 levels in VASP, 4 runs (121 to 124 atoms): 93 to 144 s each on 16 vCPUs (AMD EPYC, Intel Xeon).", "r²SCAN optical spectrum in VASP, 4 runs (121 to 124 atoms): 407 to 695 s each on 16 vCPUs (AMD EPYC)."]}